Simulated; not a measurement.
{"formula": "La2RhPtSi4", "space_group": "Amm2", "property": "electric field gradients and quadrupole couplings", "method": {"name": "r²SCAN", "program": "dft", "known_error": "These runs use the DFT code's usual PAW data, as the ground state did."}, "notes": ["The gradients are for atoms at rest. Vzz is the tensor's principal value of largest size. A coupling is the size of eQVzz/h, for the isotope's tabulated quadrupole moment Q (Stone, IAEA, INDC(NDS)-0833, 2021). A site's number counts its element's sites in the structure's order.", "Spin–orbit coupling is left out, which can move the gradients at and beside Pt. In our tests it moved some heavy elements' by next to nothing, and Bi's in Bi₂Se₃ by over half.", "We haven't compared a gradient at Pt with measurement, so the known error doesn't cover it.", "The gradients are those of the magnetic state, whose order, uneven filling of the orbitals or slight distortion can give a site a gradient or an asymmetry that the structure's symmetry forbids. Where it makes a site's atoms differ, the largest is given. An NQR line leaves out the hyperfine field of that order, which would split it.", "The remaining notes are on the crystal's structure and ground state.", "The magnetic orders were compared without spin–orbit coupling, which is strong on Rh, and can change which is lowest."], "caution": "The crystal's structure or ground state is in some doubt; see the notes after the results.", "structure": {"cell": {"a": 4.165, "b": 4.268, "c": 17.27}, "sites": [["La", "2a", 0, 0, 0], ["La", "2b", 0.5, 0, 0.2017], ["Rh", "2a", 0, 0, 0.3497], ["Pt", "2b", 0.5, 0, 0.8521], ["Si", "2a", 0, 0, 0.6365], ["Si", "2a", 0, 0, 0.779], ["Si", "2b", 0.5, 0, 0.4221], ["Si", "2b", 0.5, 0, 0.5647]], "relaxed_in": "r²SCAN", "starting_structure": "a calculated one from the Open Quantum Materials Database"}, "values": {"sites": {"La1": {"Vzz_1e21_V_per_m2": -2.69, "asymmetry": 0.54, "isotope": "139La", "quadrupole_coupling_size_MHz": 13.4, "highest_NQR_line_MHz": 2.79}, "La2": {"Vzz_1e21_V_per_m2": -2.33, "asymmetry": 0.69, "isotope": "139La", "quadrupole_coupling_size_MHz": 11.6, "highest_NQR_line_MHz": 2.36}, "Rh": {"Vzz_1e21_V_per_m2": -4.69, "asymmetry": 0.03}, "Pt": {"Vzz_1e21_V_per_m2": -7.83, "asymmetry": 0.24, "Vzz_axis": "along c"}, "Si1": {"Vzz_1e21_V_per_m2": -3.39, "asymmetry": 0.61}, "Si2": {"Vzz_1e21_V_per_m2": 2.63, "asymmetry": 0.13}, "Si3": {"Vzz_1e21_V_per_m2": 2.51, "asymmetry": 0.7}, "Si4": {"Vzz_1e21_V_per_m2": -3.44, "asymmetry": 0.6}}}, "ground_state": {"method": "r²SCAN", "program": "dft", "energy_above_hull_meV_per_atom": 85, "magnetic_order": "ferromagnetic", "kind_of_order_is_decided_in_this_method": false}, "notes_on_the_results": {"notes": ["By Löwdin's projections in the DFT code, Pt's d orbitals hold 8.93 electrons, and dxy + dx²−y² − (dxz + dyz)/2 − dz² is −0.06, with z along the axis of Vzz. These counts move charge from anions to cations, so they compare only between sites with like neighbours, and to about 0.03 electron. A positive imbalance makes Vzz more positive, but uneven p orbitals, which aren't counted, often outweigh it.", "The gradient at Pt is what is left of large parts that cancel.", "At La1, La2, Rh, Si1, Si2, Si3 and Si4, a coarser mesh of k-points may change the gradient by up to a quarter, or by 0.04 × 10²¹ V/m² where it is small.", "The remaining notes are on the crystal's structure and ground state.", "The magnetic order is undecided, since the lowest states are too close to rank with confidence. DFT often gives a metal weak moments that the real one lacks, so this one's may not be real."]}, "run_times": {"this_property": ["r²SCAN single point with electric field gradients (8 atoms, 2,500 k-points, spin-polarised): 1.7 min on 16 vCPUs (Intel Xeon).", "r²SCAN single point with electric field gradients on a coarser k-mesh as a check (8 atoms, 1,200 k-points, spin-polarised): 3.8 min on 4 vCPUs (Intel Xeon).", "r²SCAN single point (8 atoms, 576 k-points, spin-polarised): 30 s on 16 vCPUs (AMD EPYC).", "Together these used 50 vCPU-minutes."]}}